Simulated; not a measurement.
{"formula": "Ni2PtSe6", "space_group": "C2/m", "property": "one free layer's structure and bands, and the energy to peel it off the crystal", "method": {"name": "r²SCAN+rVV10, with HSE06 for the gap that is marked so", "program": "dft", "known_error": "In our tests its exfoliation energies lay within the wide scatter of measurements for three crystals and 35% under the one measurement for a fourth, the gaps of 11 monolayers were on average a fifth narrower than tunnelling spectra give on a substrate (which itself narrows them), and the ionisation energies of three dichalcogenides were within 0.15 eV of the usual values on a substrate, so that with the narrow gaps their affinities came out 0.4 to 0.6 eV too large, while wide-gap BN's ionisation energy was 1.5 eV too small. Those tests were all without HSE06."}, "notes": ["Energies are for each Å² that the layer has in the crystal.", "Here k is in the reciprocal vectors of the layer's cell.", "The layer's other figures leave out spin–orbit coupling.", "The shortest contact between the crystal's layers is Se–Se.", "The layer was relaxed with about 14 Å of vacuum between its images, keeping its symmetry, and wasn't tested for distortions or unstable vibrations. Its cell is converged to about 0.3% by its stress, with any steps made between relaxations in fixed cells.", "The space group and the ground state are the bulk crystal's, as are the sizes of the errors in the later notes, though their warnings about the method hold for the layer too."], "caution": "Some of these results are doubtful; see the notes after them.", "values": {"exfoliation_energy_meV_per_Å2": 26.7, "exfoliation_energy_meV_per_atom": 101, "layer_band_gap_eV": 0.51, "layer_gap_is_direct": false, "layer_least_direct_gap_eV": 0.64, "layer_valence_top_at": "Γ", "layer_conduction_bottom_at": "a point near k = (0, 0.33)", "layer_band_gap_hse06_eV": 0.81, "layer_band_gap_with_spin_orbit_eV": 0.33, "layer_ionisation_energy_eV": 5.43, "layer_electron_affinity_eV": 4.93, "layer_magnetic_order": "none", "layer_thickness_between_outermost_nuclei_Å": 2.67, "layer_strain_when_freed_percent": {"least": -2.0, "greatest": -1.5}, "layer_spacing_in_the_crystal_Å": 5.03, "shortest_contact_between_layers_Å": 3.27}, "structure": {"free_layer": {"layer_group_in_its_standard_setting": "c2/m11", "cell": {"a": 3.546, "b": 9.397, "gamma": 100.88}, "columns": ["element", "x", "y", "height_Å"], "atoms": [["Ni", 0.6684, 0.3369, -0.003], ["Ni", 0.3316, 0.6631, 0.003], ["Pt", 0.0, 0.0, 0.0], ["Se", 0.4391, 0.8782, -1.333], ["Se", 0.1159, 0.2318, -1.283], ["Se", 0.7779, 0.5558, -1.227], ["Se", 0.2221, 0.4442, 1.227], ["Se", 0.8841, 0.7682, 1.283], ["Se", 0.5609, 0.1218, 1.333]], "relaxed_in": "r²SCAN+rVV10"}, "bulk_crystal": {"cell": {"a": 11.901, "b": 3.619, "c": 7.982, "beta": 96.85}, "sites": [["Ni", "4i", 0.3296, 0, 0.6653], ["Pt", "2a", 0, 0, 0], ["Se", "4i", 0.1429, 0, 0.5212], ["Se", "4i", 0.1993, 0, 0.1444], ["Se", "4i", 0.477, 0, 0.2083]], "relaxed_in": "r²SCAN+rVV10", "starting_structure": "a calculated one from the Alexandria database"}}, "ground_state": {"method": "r²SCAN+rVV10", "program": "dft", "energy_above_hull_meV_per_atom": 15, "magnetic_order": "none"}, "notes_on_the_results": {"notes": ["Where the edges lie is less sure than the gap, since other valleys may come close.", "In HSE06, by the DFT code, at the same positions and without spin–orbit coupling, the layer's gap is 0.81 eV, indirect by 0.18 eV. The crystal's gap in HSE06 is zero.", "In the DFT code's r²SCAN+rVV10, the layer's gap is 0.33 eV with spin–orbit coupling and 0.51 eV without."]}, "run_times": {"this_property": ["r²SCAN+rVV10 single point, 10 runs (9 atoms): from 14 s (90 k-points, cell with vacuum) to 46 s (1,170 k-points) on 16 vCPUs (AMD EPYC), summing to 6.1 min.", "r²SCAN+rVV10 single point, 2 runs (9 atoms): 17 s (20 k-points) and 25 s (36 k-points, cell with vacuum) on 4 vCPUs (AMD EPYC).", "r²SCAN+rVV10 relaxation in a fixed cell, 4 runs (9 atoms, 90 k-points, cell with vacuum): from 19 s (4 steps) to 22 s (5 steps) on 16 vCPUs (AMD EPYC), summing to 80 s.", "r²SCAN+rVV10 single point with band energies, 6 runs (9 atoms, 36 k-points, cell with vacuum): from 12 s (bands at 33 k-points) to 26 s (bands at 107 k-points) on 16 vCPUs (AMD EPYC), summing to 2.0 min.", "HSE06 single point with band energies (9 atoms, 20 k-points, bands at 7 k-points): 33 s on 32 vCPUs (AMD EPYC).", "HSE06 single point with band energies (9 atoms, 96 k-points, bands at 7 k-points): 34 s on 16 vCPUs (AMD EPYC).", "HSE06 single point (9 atoms, 20 k-points): 24 s on 32 vCPUs (AMD EPYC).", "HSE06 single point (9 atoms, 96 k-points): 27 s on 16 vCPUs (AMD EPYC).", "r²SCAN+rVV10+SOC single point with band energies, 2 runs (9 atoms, 20 k-points): 20 s (bands at 15 k-points) and 41 s (with a search for the band edges over many further k-points) on 16 vCPUs (AMD EPYC).", "Together these used 3.6 vCPU-hours."]}}